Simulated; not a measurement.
{"formula": "Sc2CuGe2", "space_group": "P4/mbm", "property": "plasma frequency and Fermi velocity", "method": {"name": "r²SCAN", "program": "The DFT code and BoltzTraP2 26.3.1", "known_error": "In our tests on 28 metals, its plasma frequencies missed the measured ones by 13% in the median and were mostly too high, most of all in the magnets Fe and FeSn, at 1.7 and 2.6 times the measured."}, "notes": ["BoltzTraP2 interpolated the bands from 740 irreducible k-points. The sums over the Fermi surface are at 300 K, without spin–orbit coupling. The plasma frequency is Drude's, unscreened. All electrons are taken to have one mean free path λ, which isn't calculated. Correlations that make electrons heavier are left out."], "values": {"plasma_frequency_eV": 3.72, "rms_fermi_velocity_1e5_m_per_s": 4.47, "resistivity_times_mean_free_path_1e-16_ohm_m2": 16.6, "lowest_plasma_frequency_eV": 3.7, "highest_plasma_frequency_eV": 3.73, "resistivity_times_mean_free_path_along_best_axis_1e-16_ohm_m2": 14.9, "resistivity_times_mean_free_path_along_worst_axis_1e-16_ohm_m2": 17.7}, "structure": {"cell": {"a": 6.543, "c": 4.086}, "sites": [["Sc", "4g", 0.1722, 0.6722, 0], ["Cu", "2b", 0, 0, 0.5], ["Ge", "4h", 0.3649, 0.8649, 0.5]], "relaxed_in": "r²SCAN", "starting_structure": "a calculated one from the Alexandria database"}, "ground_state": {"method": "r²SCAN", "program": "dft", "energy_above_hull_meV_per_atom": 93, "magnetic_order": "none"}, "notes_on_the_results": {"notes": ["The plasma frequency is 3.73 eV in the ab plane and 3.70 along c, with a root mean square of 3.72. On their own k-mesh, these sums have 0.46 states per eV and atom at the Fermi level.", "The resistivity times λ is 17.7 × 10⁻¹⁶ Ω m² in the ab plane and 14.9 along c, with a harmonic mean of 16.6."]}, "run_times": {"this_property": ["r²SCAN single point with band energies (10 atoms, 250 k-points, bands at 54 k-points): 26 s on 4 vCPUs (Intel Xeon).", "r²SCAN single point with band energies, 6 runs (10 atoms, 250 k-points): from 9 s (bands at 320 k-points) to 23 s (bands at 740 k-points) on 16 vCPUs, summing to 95 s.", "BoltzTraP2, band interpolation and Boltzmann transport, 4 runs (10 atoms): from 3 s (6 bands, 54 irreducible k-points) to 6 s (7 bands, 740 irreducible k-points) on 4 vCPUs (AMD EPYC), summing to 17 s.", "Together these used 28 vCPU-minutes."]}}